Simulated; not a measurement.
{"material": "amorphous In₅₇Ga₄₃ oxide", "nominal_atomic_percent": {"Ga": 17.2, "In": 22.8, "O": 60.0}, "how_its_cells_were_made": "The learned potential PET-MAD-S 1.6 cooled 6 melts of about 100 atoms (starting temperature 3200 to 3400 K) at 70 to 75 K/ps, with its pressure corrected to DFT's, to 45% of their starting temperature, and then to 300 K in a few ps. VASP, in r²SCAN+rVV10 without spin, then relaxed each glass's atoms and volume at 0 K. Springs kept the hot anions from pairing. So fast a quench leaves more disorder than a real glass has, and the composition may really crystallise or unmix.", "cell": "Number 1 of 6. One cell's values scatter about the glass's.", "atoms_in_the_cell": {"Ga": 17, "In": 23, "O": 60}, "structure": {"method": "A learned potential's quench, last relaxed in r²SCAN+rVV10 by our DFT code.", "cubic_cell_side_angstrom": 10.943, "positions_angstrom": {"Ga": [[9.8, 6.17, 9.13], [8.76, 0.56, 0.4], [5.49, 6.69, 1.21], [4.98, 8.49, 7.45], [6.89, 10.21, 5.6], [8.73, 3.5, 4.76], [0.16, 2.01, 9.89], [2.95, 5.36, 2.41], [3.29, 1.96, 9.54], [1.21, 4.69, 10.53], [6.63, 2.97, 0.94], [10.27, 6.13, 4.77], [7.36, 4.94, 10.22], [1.56, 7.88, 3.74], [4.3, 0.36, 6.93], [4.21, 10.72, 0.82], [8.6, 1.07, 7.21]], "In": [[5.81, 2.99, 6.95], [1.85, 10.85, 4.46], [2.63, 3.34, 5.19], [6.33, 0.36, 9.52], [4.43, 7.82, 4.5], [5.02, 1.5, 3.76], [9.91, 8.9, 6.12], [9.62, 0.7, 3.8], [1.67, 2.28, 2.16], [7.67, 7.28, 3.7], [4.21, 5.11, 9.47], [6.02, 4.61, 3.91], [7.19, 8.27, 9.99], [0.34, 4.0, 7.15], [9.74, 4.34, 1.9], [2.47, 7.6, 10.73], [0.93, 0.49, 7.27], [7.02, 5.96, 6.93], [1.78, 6.79, 7.17], [10.19, 9.67, 9.4], [10.28, 7.45, 1.28], [6.92, 9.71, 2.12], [1.18, 10.24, 1.2]], "O": [[5.0, 10.17, 8.22], [0.58, 7.46, 5.29], [8.42, 8.1, 1.89], [7.07, 1.67, 8.02], [8.22, 3.95, 0.59], [4.45, 6.86, 10.65], [8.26, 10.17, 6.86], [1.67, 1.15, 9.18], [0.43, 3.22, 0.72], [7.27, 1.52, 0.07], [0.14, 3.72, 9.18], [2.87, 6.59, 3.76], [10.55, 6.02, 2.93], [6.21, 2.83, 2.7], [7.75, 9.57, 4.15], [5.97, 9.64, 0.14], [4.6, 1.05, 10.43], [4.8, 5.27, 2.22], [5.19, 10.9, 2.4], [5.76, 7.87, 2.65], [5.79, 3.99, 10.54], [2.2, 6.16, 9.22], [7.28, 4.08, 5.84], [6.4, 7.61, 8.15], [1.98, 5.86, 0.95], [10.81, 10.59, 5.27], [10.13, 4.47, 5.48], [8.83, 7.17, 5.51], [4.1, 2.01, 7.79], [5.41, 4.85, 7.82], [2.86, 9.17, 3.95], [5.48, 9.09, 5.76], [1.06, 2.28, 6.16], [9.13, 7.85, 9.4], [8.56, 0.11, 2.12], [5.7, 0.78, 5.67], [10.45, 5.79, 10.86], [2.87, 3.66, 10.15], [0.58, 0.6, 2.84], [9.54, 2.78, 3.25], [8.27, 10.28, 9.96], [2.96, 1.58, 3.94], [2.59, 0.87, 1.01], [10.55, 0.51, 10.91], [10.08, 1.14, 8.3], [7.04, 6.52, 0.19], [8.04, 5.12, 3.43], [2.69, 10.74, 6.39], [3.57, 7.62, 6.71], [8.67, 1.69, 5.47], [2.13, 4.85, 6.49], [3.06, 9.27, 0.77], [4.74, 3.33, 5.05], [0.49, 8.69, 2.53], [0.31, 9.36, 7.69], [8.23, 5.26, 8.65], [0.52, 8.68, 10.8], [6.04, 6.46, 5.01], [2.1, 3.97, 3.22], [10.79, 6.12, 7.62]]}}, "density": {"method": "The volume that VASP's r²SCAN+rVV10 gave after the learned potential's quench.", "known_error": "It was 4% from the measured density (root mean square) in 45 oxide glasses and dense films.", "g_per_cm3": 6.07}, "thermal_conductivity": {"method": "Calculated by the harmonic theory of Allen and Feldman, in r²SCAN+rVV10 without spin, by our plane-wave PAW DFT code. That relaxed the cell's atoms again at its volume, to 0.003 eV/Å, and found its force constants by perturbation theory, at 500 eV and Γ. They were interpolated to 4×4×4 wavevectors, with the long-ranged forces of the Born charges. A mode's diffusivity sums its couplings to the others by the heat flux, and we gave that sum's delta function a Gaussian's standard deviation of 1 meV, which is four spacings of the lower half of the modes. The modes have Bose–Einstein statistics, and the structure is frozen at every temperature. Anharmonicity, the long free paths of sound waves, any electrons' heat and a film's interfaces are left out.", "known_error": "It usually reads low, and it failed its check on films. For about 55 bulk oxide glasses at room temperature, it gave a median 0.8 of the measured value, and 0.65 to 1.1 for eight in ten. About a quarter of those were measured as diffusivities, which we multiplied by our own heat capacities. For 19 oxide and nitride films the median was 0.8 too, but that range was 0.5 to 1.6, and it predicted the changes between one laboratory's films no better than assuming none. In–Zn and In–Ga–Zn oxides read 0.45 to 0.75, and no oxide of Hf or Zr could be checked. Other temperatures are nearly unchecked, and the cold values can be much lower still, as Si₃N₄'s was at 100 K.", "at_300_k_w_per_m_k": 0.776, "along_x_y_and_z_at_300_k_w_per_m_k": [0.746, 0.797, 0.786], "by_temperature_w_per_m_k": {"100 K": 0.453, "150 K": 0.585, "200 K": 0.673, "250 K": 0.734, "300 K": 0.776, "400 K": 0.828, "500 K": 0.856, "600 K": 0.873}}, "dielectric_response": {"method": "Perturbation theory in r²SCAN+rVV10 by our DFT code, on a shifted 2×2×2 mesh, with the ions' part from the harmonic modes at Γ. One soft mode can dominate that part in a cell.", "known_error": "These weren't themselves checked against measurements. In 356 oxide cells both constants were a median 2% above those of a method in VASP, whose static constant erred by about 25% against measured oxides. That one was 1.6 to 1.8 times too high for five of nine films with much La or Zr, and only 0.4 to 0.6 of the four highest measured constants, those of Nb₂O₅, SrTa₂O₆, LaLuO₃ and a bismuth borate.", "electronic_dielectric_constant": 4.03, "static_dielectric_constant": 15.3, "mean_born_charges_e": {"Ga": 2.9, "In": 3.23, "O": -2.06}}, "run_times": ["r²SCAN+rVV10 relaxation, perturbation theory with a field and Allen–Feldman sums in our DFT code (100 atoms): 485 s on 16 vCPUs (AMD EPYC)."]}